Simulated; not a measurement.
{"formula": "H2SO4", "space_group": "C2/c", "property": "electric field gradients and quadrupole couplings", "method": {"name": "r²SCAN+rVV10", "program": "dft", "known_error": "In our tests on 74 crystals, 83 quadrupole couplings of various elements lay typically 10% from the measured ones, and within 25% four times in five, though small ones can be far off."}, "notes": ["The gradients are for atoms at rest. Vzz is the tensor's principal value of largest size. A coupling is the size of eQVzz/h, for the isotope's tabulated quadrupole moment Q (Stone, IAEA, INDC(NDS)-0833, 2021). A site's number counts its element's sites in the structure's order.", "Our tests had no ²H. Where water or a CH₃, NH₃ or NH₄ group turns, a measured coupling is an average, and can be far smaller.", "The remaining notes are on the crystal's structure and ground state.", "In a crystal of molecules, the gap in r²SCAN+rVV10 was typically 35 to 45% narrower than by G₀W₀ in our tests."], "caution": "Some of these results are doubtful; see the notes after them.", "structure": {"cell": {"a": 8.152, "b": 4.539, "c": 8.455, "beta": 111.9}, "sites": [["H", "8f", 0.1262, 0.1499, 0.132], ["S", "4e", 0, 0.4355, 0.25], ["O", "8f", 0.0049, 0.2284, 0.1066], ["O", "8f", 0.1611, 0.4011, 0.8209]], "relaxed_in": "r²SCAN+rVV10", "starting_structure": "a calculated one from the Materials Project"}, "values": {"sites": {"H": {"Vzz_1e21_V_per_m2": 2.95, "asymmetry": 0.15, "isotope": "2H", "quadrupole_coupling_size_MHz": 0.204, "highest_NQR_line_MHz": 0.16}, "S": {"Vzz_1e21_V_per_m2": -5.4, "asymmetry": 0.63, "isotope": "33S", "quadrupole_coupling_size_MHz": 9.06, "highest_NQR_line_MHz": 4.83}, "O1": {"Vzz_1e21_V_per_m2": 15.1, "asymmetry": 0.84, "Vzz_axis": "at 47° to the line to its nearest atom, an H", "isotope": "17O", "quadrupole_coupling_size_MHz": 9.35, "highest_NQR_line_MHz": 2.54}, "O2": {"Vzz_1e21_V_per_m2": 13.1, "asymmetry": 0.06, "Vzz_axis": "towards a neighbouring S", "isotope": "17O", "quadrupole_coupling_size_MHz": 8.11, "highest_NQR_line_MHz": 2.43}}}, "ground_state": {"method": "r²SCAN+rVV10", "program": "dft", "energy_above_hull_meV_per_atom": 0, "magnetic_order": "none"}, "notes_on_the_results": {"notes": ["By Löwdin's projections, O1's p orbital along the axis of Vzz holds 1.38 electrons, and the two across it 1.79 each on average; O2's p orbital along the axis of Vzz holds 1.45 electrons, and the two across it 1.77 each on average. These counts move charge from anions to cations, so they compare only between sites with like neighbours, and to about 0.03 electron. In our tests such counts followed large changes of a gradient, but not always those of about 10%.", "Where the asymmetry is near 1, Vzz's sign and axis say little."]}, "run_times": {"this_property": ["r²SCAN+rVV10 single point with electric field gradients (14 atoms, 256 k-points): 4 s on 16 vCPUs (AMD EPYC).", "r²SCAN+rVV10 single point (14 atoms, 256 k-points): 4 s on 16 vCPUs (AMD EPYC).", "Together these used 2.1 vCPU-minutes."]}}